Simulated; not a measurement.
{"formula": "ZrS3", "space_group": "P2_1/m", "property": "vacancy", "of": {"defect": "Zr vacancy", "charge": 0}, "method": {"name": "r²SCAN+rVV10 supercell, relaxed in a fixed cell", "program": "dft", "known_error": "In 25 pure metals the vacancy's energy was 0.3 eV from the measured one on average and up to 1.1 eV off, and five vacancies other than O's in compounds with a gap were 0.2 to 1.1 eV too low; no alloy or metallic compound was checked, and of magnetic compounds only two oxides, whose O vacancies were 0.3 and 0.9 eV too high."}, "notes": ["It is in a supercell of 64 atoms that repeats every 11.6 Å.", "In the compound the chemical potential of Zr is at most its element's, and wherever it is lower, the vacancy costs less by as much.", "Only the neutral defect was calculated, though in a crystal with a gap a charged one may cost less.", "The remaining notes are on the crystal's structure and ground state.", "The gap in r²SCAN+rVV10 is typically 20 to 30% too narrow, by our tests."], "caution": "Some of these results are doubtful; see the notes after them.", "structure": {"cell": {"a": 5.147, "b": 3.637, "c": 9.014, "beta": 97.38}, "sites": [["Zr", "2e", 0.2153, 0.25, 0.3453], ["S", "2e", 0.0274, 0.25, 0.8285], ["S", "2e", 0.626, 0.25, 0.8317], ["S", "2e", 0.7375, 0.25, 0.4456]], "relaxed_in": "r²SCAN+rVV10", "starting_structure": "a calculated one from the Materials Project"}, "values": {"formation_energy_with_its_atom_put_in_its_element_eV": 8.47, "element_as": "ω-Zr (space group P6/mmm, lower in r²SCAN+rVV10 than its usual form)", "change_of_net_moment_muB": 0.0}, "ground_state": {"method": "r²SCAN+rVV10", "program": "dft", "energy_above_hull_meV_per_atom": 0, "magnetic_order": "none"}, "notes_on_the_results": {"notes": ["With no atom moved, it would take 9.70 eV in a run without spin, and perhaps far less with spin.", "Relaxing moves the nearest atoms: 8 S by between 1.29 Å inwards and 0.62 Å outwards. The distances that shorten by 0.4 Å or more, to under 3.6 Å, are 1 S–S from 3.58 to 2.18 Å, 1 S–S from 3.64 to 2.81 Å, 1 S–S from 3.64 to 2.95 Å, 1 S–S from 3.41 to 2.96 Å, 1 S–S from 4.73 to 3.46 Å and 2 S–S from 4.18 to 3.50 Å.", "The crystal's gap in r²SCAN+rVV10 is 1.44 eV, and the vacancy leaves 2.0 empty states in it, about 0.9 eV above the valence band.", "A learned potential (PET-OMat) gave DFT its first guess. It also pushed the atoms around this vacancy to look for other minima, and the lowest that it reached in that way led DFT to the form that counts. Such a search can miss a still lower one. Six further starting structures for DFT had a new bond or two between the vacancy's anions. Those gave no clearly lower form. Also relaxed: the same site from a starting structure with bonded anions, 0.44 eV higher (its largest move is S's 1.06 Å and its shortest new contact is S–S at 2.39 Å); the same site from a starting structure with bonded anions, 0.59 eV higher (its largest move is S's 0.62 Å and its shortest new contact is S–S at 2.10 Å); the same site from its first guess, 0.66 eV higher (its largest move is S's 0.23 Å)."]}, "run_times": {"this_property": ["The learned potential PET-OMat, relaxations of a supercell with a vacancy (63 atoms, 1 defect position): 37 s on 16 vCPUs (Intel Xeon).", "r²SCAN+rVV10 relaxation in a fixed cell, 14 runs (4 k-points): from 22 s (64 atoms, 5 steps) to 79 s (63 atoms, 26 steps) on 16 vCPUs (AMD EPYC), summing to 14 min.", "r²SCAN+rVV10 single point, 20 runs (63 atoms): from 16 s (4 k-points) to 78 s (4 k-points, spin-polarised) on 16 vCPUs, summing to 12 min.", "r²SCAN+rVV10 single point, 2 runs (8 atoms): 5 s (32 k-points) and 7 s (128 k-points) on 4 vCPUs (AMD EPYC).", "Together these used 7.0 vCPU-hours.", "Its runs, timed or not, include those on the perfect crystal, but not any shared ones behind its element's energy."]}}